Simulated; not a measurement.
{"formula": "Sr2Si5N8", "space_group": "Pmn2_1", "property": "the gap and the moments in a hybrid functional", "method": {"name": "a hybrid functional, starting from the crystal as relaxed in r²SCAN", "program": "dft", "settings": {"hybrid": "PBE0"}, "run_in": "PBE0", "as_run": ["The DFT code calculated the crystal as relaxed in r²SCAN, with no atom moved, in PBE0, which has 25% exact exchange at every range, with the rest of exchange and correlation from PBE."], "in_general": "Bands and any moments are made self-consistent in the hybrid from the ground state's magnetic order, with atoms held and without spin–orbit coupling. The less a crystal screens, the more exact exchange it needs. In our tests against 125 nonmagnetic solids' measured gaps, HSE06 was mostly nearer where PBE0 gave under 5 eV, which averaged 0.5 too wide. PBE0 was nearer above. Beyond 6.5 eV both fell short. The DFT code gives the levels and the moments, and our own scripts find the band edges among them."}, "notes": ["The DFT code calculated the crystal as relaxed in r²SCAN, with no atom moved, in PBE0, which has 25% exact exchange at every range, with the rest of exchange and correlation from PBE."], "structure": {"cell": {"a": 5.707, "b": 6.834, "c": 9.331}, "sites": [["Sr", "2a", 0, 0.117, 0], ["Sr", "2a", 0, 0.1285, 0.3682], ["Si", "2a", 0, 0.5801, 0.9071], ["Si", "2a", 0, 0.5982, 0.4663], ["Si", "2a", 0, 0.9453, 0.6907], ["Si", "4b", 0.2482, 0.6672, 0.1854], ["N", "2a", 0, 0.414, 0.5951], ["N", "2a", 0, 0.5746, 0.0965], ["N", "2a", 0, 0.8093, 0.8462], ["N", "2a", 0, 0.8255, 0.5299], ["N", "4b", 0.2473, 0.0872, 0.6964], ["N", "4b", 0.2494, 0.5559, 0.3573]], "relaxed_in": "r²SCAN", "starting_structure": "a calculated one from the Materials Project"}, "values": {"band_gap_by_PBE0_in_eV": 5.18}, "notes_on_the_results": {"notes": ["Band gap (PBE0): 5.18 eV, indirect, from a point near k = (0, 0.2, 0) to Γ. At their nearest, the two edges' k-points lie 0.18 Å⁻¹ apart. The least direct gap is 5.23 eV, at Γ. r²SCAN's own gap is 3.73 eV, from a point near k = (0, 0.2, 0) to the zone-boundary point k = (0, 0.5, 0), and its least direct gap is 3.76 eV. Here k is in the reciprocal axes of the conventional cell."]}, "run_times": {"this_calculation": ["PBE0 single point with band energies (30 atoms, 18 k-points, bands at 8 k-points): 2.2 min on 16 vCPUs (Intel Xeon)."]}}